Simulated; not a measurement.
{"formula": "K2Pu2F7", "space_group": "Cmmm", "property": "band gap", "method": {"name": "HSE06, without phonons or spin–orbit coupling", "program": "dft", "known_error": "In our tests HSE06 left no gap in two magnets that are measured to have one of about 1 eV or more."}, "notes": ["The calculation keeps the crystal's symmetry, so it could miss a gap that needs orbitals or charges to order, or atoms to pair.", "The remaining notes are on the crystal's structure and ground state.", "A partly filled 5f shell has several states in r²SCAN, and a calculation can end in one that is up to 0.1 eV per atom above the lowest, with another gap and another ranking of the magnetic orders. In our tests, r²SCAN's volumes for metals with moments on plutonium ran from 6% too small to 10% too large.", "The ground state's moments on plutonium are the spins alone, without the orbital moments that spin–orbit coupling brings. The real moments on plutonium, and their order, may be quite different, and in many such metals they vanish.", "DFT can miss strong correlation in the 5f bands of plutonium, so the real states at the Fermi level may be quite different.", "Without a U, r²SCAN can turn an insulating oxide or halide with moments into a metal.", "r²SCAN can give a metal moments that are too large, or that the real one lacks, and can choose the wrong order."], "caution": "The crystal's structure or ground state is in some doubt; see the notes after the results.", "structure": {"cell": {"a": 7.881, "b": 8.641, "c": 6.083}, "sites": [["K", "4g", 0.2511, 0, 0], ["Pu", "4j", 0, 0.2242, 0.5], ["F", "2c", 0.5, 0, 0.5], ["F", "4k", 0, 0, 0.2657], ["F", "8m", 0.25, 0.25, 0.2698]], "relaxed_in": "r²SCAN", "starting_structure": "a calculated one from the Alexandria database"}, "values": {"band_gap_eV": 0.0}, "ground_state": {"method": "r²SCAN", "program": "dft", "energy_above_hull_meV_per_atom": 56, "band_gap_eV": 0.0, "band_gap_with_spin_orbit_eV": 0.0, "magnetic_order": "ferromagnetic", "kind_of_order_is_decided_in_this_method": false}, "notes_on_the_results": {"notes": ["It isn't counted as a half-metal in HSE06: the minority spin has a gap of 7.87 eV, but the Fermi level lies at or beyond its upper edge.", "The remaining notes are on the crystal's structure and ground state.", "The magnetic order is undecided, since the lowest states are too close to rank with confidence."]}, "run_times": {"this_property": ["HSE06 single point with band energies, 2 runs (11 atoms, 108 k-points, bands at 9 k-points, spin-polarised): 8.9 to 14 min each on 16 vCPUs.", "PBEsol+U single point, 3 runs (11 atoms, 3×3×3 k-mesh, spin-polarised): 11 to 18 s each on 4 vCPUs (Intel Xeon), summing to 42 s.", "PBEsol+U search for the lowest filling of the orbitals (11 atoms, 3×3×3 k-mesh, spin-polarised, light settings): 2.0 min on 4 vCPUs (Intel Xeon).", "Together these used 6.4 vCPU-hours."]}}